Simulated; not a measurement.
{"formula": "Ra3Si6O12N2", "space_group": "P-3", "property": "refractive index and optical absorption", "method": {"name": "r²SCAN by independent particles, moved to HSE06's gap, without excitons, local fields, phonons or spin–orbit coupling", "program": "dft", "known_error": "In our tests on 54 crystals with direct gaps over 1.2 eV, it missed the refractive index measured below the gap by 3% on average, while Abbe numbers were about a quarter too high, and absorption near the edge was often only half the measured."}, "notes": ["The onsets share the error of HSE06's gap. In our tests on 19 crystals other than halides to which it gave over 6 eV, HSE06 missed the measured gap, mostly an edge of absorption, by 0.65 eV on average, and was usually too narrow.", "The remaining notes are on the crystal's structure and ground state.", "Nearly all the compounds of Ra from which the hull is built are copies of like elements' compounds, so a missing competing phase is likelier than usual.", "The gap in r²SCAN is typically 20 to 30% too narrow, by our tests."], "values": {"refractive_index_at_long_wavelengths": 1.71, "electronic_permittivity": 2.92, "refractive_index_at_589_nm": 1.72, "refractive_index_at_589_nm_by_polarisation": {"across c": 1.72, "along c": 1.73}, "birefringence_at_long_wavelengths": 0.013, "birefringence_at_589_nm": 0.013, "abbe_number": 69, "onset_of_direct_absorption_at_1_per_μm_eV": 6.87, "onset_above_band_gap_eV": 0.85, "onset_of_direct_absorption_at_10_per_μm_eV": 8.11, "direct_absorption_at_589_nm_per_μm": 0, "efficiency_of_an_ideal_solar_cell_0.5_μm_thick_by_direct_absorption_percent": 0.0}, "structure": {"cell": {"a": 7.58, "c": 6.658}, "sites": [["Ra", "1a", 0, 0, 0], ["Ra", "2d", "1/3", "2/3", 0.1028], ["Si", "6g", 0.1728, 0.4081, 0.6068], ["O", "6g", 0.0139, 0.3181, 0.4147], ["O", "6g", 0.0657, 0.3628, 0.8204], ["N", "2d", "1/3", "2/3", 0.5622]], "relaxed_in": "r²SCAN", "starting_structure": "a guess, made by putting other elements into another crystal's structure, with its cell estimated from like compounds, by learned potentials and a fit to DFT's volumes"}, "ground_state": {"method": "r²SCAN", "program": "dft", "energy_above_hull_meV_per_atom": 0, "magnetic_order": "none"}, "notes_on_the_results": {"notes": ["Every transition is moved up by 0.98 eV, which makes the least direct gap 6.32 eV, as in HSE06. The band gap in HSE06 is 6.01 eV, and without phonons nothing is absorbed between the two.", "The transition across r²SCAN's least direct gap, at Γ, is weak: its Kane energy 2|p|²/m is 0.10 eV, as a mean over polarisations (0.00 across c and 0.31 along c). The first transition at that point whose mean Kane energy is 1 eV or more lies 0.49 eV higher.", "Direct absorption that is under 1 per μm, but can still matter in a thick piece, begins at the least direct gap of 6.32 eV.", "Some polarisation reaches 1 per μm at 6.84 eV, and at 7.34 eV all of them do, a spread of 0.49 eV. By axis, it is first reached at 6.84 eV across c and 7.34 eV along c.", "Up to 13 eV, the mean ε₂, smoothed by 0.1 eV, has peaks of 3.4 at 9.9 eV and 3.3 at 11.0 eV."]}, "run_times": {"this_property": ["HSE06 single point with band energies (23 atoms, 18 k-points, bands at 2 k-points): 24 s on 32 vCPUs (Intel Xeon).", "r²SCAN single point with independent-particle optics, 2 runs (23 atoms, 80 k-points): 52 s (1 k-point for the optics, 60 empty bands) and 9.5 min (86 empty bands, k·p interpolation between the k-points) on 4 vCPUs.", "Together these used 54 vCPU-minutes."]}}